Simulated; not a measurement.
{"guest": "H", "face": "NiSi(111)", "about": "H on the face and between the atoms under it. That bears on whether it gathers at the face of a growing film of NiSi, or is buried in it. The face was cut from the crystal with a = 5.16, b = 3.36, c = 5.60 Å, with Ni and Si outermost.", "coverage": "8 H atoms in the cell, or 10.4 on each nm². One goes under the face while the others stay on their sites.", "method": "Plane-wave PAW DFT in VASP 6.6.1, with its usual datasets at 450 eV. rev-vdW-DF2 made the structures, from the proposals of the learned potential PET-MAD. RPBE, BEEF-vdW and r²SCAN+rVV10 are single points on those, with all lengths scaled to each one's own lattice. The face is an ideal one, in a small cell with no other defect, and energies are electronic unless they say otherwise. The slab is Ni36Si40, 10.7 Å thick with its lowest 26 atoms held, in a cell of 0.77 nm² by 24.3 Å. Its k-mesh is 2×3 shifted for structures and 4×5 shifted for energies, which are extrapolated from a Gaussian smearing of 0.2 eV, and have a dipole correction. The slab's runs have no spin, and each state was tested for a magnet from one start in rev-vdW-DF2. As the clean slab relaxed, an atom moved by 0.33 Å from the ideal cut. Against rev-vdW-DF2's, lengths are +1.0% in RPBE, +0.5% in BEEF-vdW, -0.8% in r²SCAN+rVV10. A depth is measured from the surface that a ball of radius 4 Å traces as it rolls over the film's nuclei. An atom is on the face where that is negative, shallow down to 2.15 Å, and deep from there to 4.3 Å.", "search": "PET-MAD relaxed 64 layers on the lone atom's sites, and DFT 3 of them. The layer is the lowest whose atoms all stay apart and on the face. The atom that goes under is PET-MAD's most weakly bound, among those whose removal moves no other by over 0.9 Å, if there are any. PET-MAD relaxed 480 starts of that atom, on the face and under it, and found 127 minima that leave the other atoms on their sites. DFT relaxed the lowest few of each zone, and also started in up to three shallow holes where PET-MAD has no minimum. A zone's state is the lowest that ended there. Any structure in which whole planes of the film had slid was set aside, even if lower, since these values are for the unfaulted film. PET-MAD then tried 96 bands between near minima, and 48 pushes of the atom. A top is the highest saddle that DFT converged on the lowest route that was found between two states, and was followed down on both sides. A route may begin at any site on the face whose depth is less than −0.8 Å, since moves along the face are taken to be easier. A lower state or route may exist, and a hop this near the face needn't have the bulk's barrier. Last, as a test, each buried state with a film atom over 0.6 Å off its clean site was shaken at random, by about 0.08 Å an atom, and relaxed again. One such shake can miss an unstable state.", "known_errors": ["Our check against measurements, mostly quoted ones, had only lone atoms in pure metals, with no halogen and only two on a lattice site. It added the interstitials' zero-point energies. For the deepest H's energy against the enthalpy of solution in the bulk, in 14 cases (H), rev-vdW-DF2 was off by a mean 0.11 eV (24% of their mean size), and by 21% in the changes between them, which met our mark. The first figure is 42% in RPBE, 52% in BEEF-vdW and 23% in r²SCAN+rVV10. For the face's state against the deepest, beside the enthalpy of segregation, in 15 cases (C, S, Si and H), rev-vdW-DF2 was off by a mean 0.29 eV (23% of their mean size), and by 56% in the changes between them, which missed our mark. The first figure is 25% in RPBE, 25% in BEEF-vdW and 30% in r²SCAN+rVV10. Those on a lattice site were off by 0.70 eV (50%) and 0.75 eV (79%), against measurements that we had marked beforehand as weak.", "For the barriers against measured ones, most of which are of diffusion in the bulk and were set beside the inner hop's, in 15 cases (C, H, N and O), rev-vdW-DF2 was off by a mean 0.24 eV (18% of their mean size), and by 34% in the changes between them, which missed our mark. The first figure is 17% in RPBE, 19% in BEEF-vdW and 19% in r²SCAN+rVV10.", "In random samples, the differences between a case's states and tops moved by a mean 0.01 eV (1% of their mean size) and at most 0.10 eV, in 174 cases, with two more k-points each way in rev-vdW-DF2. Lone atoms' formation energies then moved by a mean 0.01 eV (1% of their mean size) and at most 0.14 eV, in 171 cases. The Bader charges' grid wasn't tested.", "Our DFT code, a second code with its own datasets, differed on the energies between states and tops by a mean 0.02 eV (1% of their mean size) and at most 0.14 eV, in 122 cases, and in r²SCAN+rVV10 by a mean 0.02 eV (1% of their mean size) and at most 0.15 eV, in 122 cases. It didn't repeat the formation energies.", "On lattice sites, a larger slab moved those differences in rev-vdW-DF2 by a mean 0.11 eV (13% of their mean size) and at most 0.53 eV, in 18 cases, and the formation energies by a mean 0.09 eV (5% of their mean size) and at most 0.59 eV, in 20 cases.", "Between the atoms, a larger slab moved those differences in rev-vdW-DF2 by a mean 0.08 eV (4% of their mean size) and at most 0.37 eV, in 9 cases, and the formation energies by a mean 0.05 eV (4% of their mean size) and at most 0.20 eV, in 9 cases.", "With three times the starts, on the same potential, 1 of 119 states and 1 of 15 tops were new or over 0.05 eV lower."], "states": {"on the face": {"mean_formation_energy_eV": {"from": "½ H2, in the gas", "rev-vdW-DF2": -0.22, "RPBE": -0.1, "BEEF-vdW": -0.1, "r²SCAN+rVV10": -0.3, "range": "0.20 eV, 111% of their mean size", "signs": "agree"}, "in_rev-vdW-DF2": {"depth_Å": -1.51, "height_over_the_clean_face's_outermost_atoms_Å": 1.3, "nearest_neighbours_Å": {"Si": [1.51]}, "nearest_other_guest_Å": 2.36, "bader_charge_e": -0.56, "largest_move_of_a_film_atom_Å": 0.43, "strain_energy_of_the_film_without_its_guests_on_the_structures_mesh_eV": 0.79, "wavenumbers_cm-1": "610 662 2017", "it_and_its_neighbours_Å": "H 0.00 0.00 1.30; Si 0.16 0.45 -0.13; H -2.37 0.42 1.21; H 2.09 1.87 1.08; H -0.98 1.94 0.40; H 2.99 -3.46 1.31; H 4.72 1.45 1.51; H -2.66 -1.84 1.16; H -0.11 -2.46 1.57"}}, "shallow": {"energy_over_that_on_the_face_eV": {"rev-vdW-DF2": 0.52, "RPBE": 0.43, "BEEF-vdW": 0.45, "r²SCAN+rVV10": 0.51, "range": "0.09 eV, 19% of their mean size", "signs": "agree"}, "in_rev-vdW-DF2": {"depth_Å": 0.04, "height_over_the_clean_face's_outermost_atoms_Å": -0.83, "nearest_neighbours_Å": {"Ni": [1.62, 1.73, 1.76]}, "nearest_other_guest_Å": 2.23, "bader_charge_e": -0.23, "largest_move_of_a_film_atom_Å": 1.37, "strain_energy_of_the_film_without_its_guests_on_the_structures_mesh_eV": 1.26, "wavenumbers_cm-1": "675 905 1357", "it_and_its_neighbours_Å": "H 0.00 0.00 -0.83; Ni -0.56 1.50 -0.59; Ni -0.25 -0.34 -2.51; Ni 1.68 -0.18 -0.34; H -2.44 -1.14 1.06; H 1.56 0.59 1.00; H -1.69 0.84 0.34; H 2.21 2.69 1.23; H 4.26 -0.09 1.51; H -2.77 3.59 1.23; H -0.11 -3.81 1.64"}}, "deep": {"energy_over_that_on_the_face_eV": {"rev-vdW-DF2": 0.91, "RPBE": 0.91, "BEEF-vdW": 0.99, "r²SCAN+rVV10": 0.99, "range": "0.08 eV, 8% of their mean size", "signs": "agree"}, "in_rev-vdW-DF2": {"depth_Å": 2.95, "height_over_the_clean_face's_outermost_atoms_Å": -3.79, "nearest_neighbours_Å": {"Ni": [1.65, 1.72, 1.73], "Si": [2.0, 2.05]}, "nearest_other_guest_Å": 5.33, "bader_charge_e": -0.22, "largest_move_of_a_film_atom_Å": 0.51, "strain_energy_of_the_film_without_its_guests_on_the_structures_mesh_eV": 1.08, "wavenumbers_cm-1": "516 977 1077", "it_and_its_neighbours_Å": "H 0.00 0.00 -3.79; Ni -0.96 1.07 -2.97; Ni 1.27 -0.41 -2.70; Ni -0.88 -0.57 -5.16; Si -1.03 -1.29 -2.66; Si 1.48 -0.75 -5.00; H 3.88 2.58 1.21; H -1.06 3.57 1.24; H -4.83 -3.06 0.40; H -1.02 -1.23 1.29; H 1.13 3.71 1.58; H 4.28 -0.29 1.20; H -3.72 0.11 1.57"}}}, "barriers": {"rates": "By transition-state theory for one atom, at kT/h over the highest in free energy of the top and the two states, with no tunnelling or count of equivalent paths. Only that atom vibrates, harmonically and as in rev-vdW-DF2, with modes under 50 cm⁻¹ raised to that. At a top it has the two modes across its own motion.", "°C": [200, 300, 400], "from the face to the shallow state": {"route": "PET-MAD's route has 1 saddle. DFT tried the tops of 2 routes.", "inward": {"barrier_eV": {"rev-vdW-DF2": 0.61, "RPBE": 0.52, "BEEF-vdW": 0.57, "r²SCAN+rVV10": 0.61, "range": "0.09 eV, 16% of their mean size"}, "rev-vdW-DF2_zero_point_change_to_the_top_eV": -0.06, "rev-vdW-DF2_prefactor_at_300_°C_per_s": "8.5e+12", "log10_rate_constant_per_s": {"rev-vdW-DF2": [6.9, 8.0, 8.8], "RPBE": [7.9, 8.8, 9.5], "BEEF-vdW": [7.4, 8.4, 9.1], "r²SCAN+rVV10": [7.0, 8.0, 8.8], "range": [1.0, 0.8, 0.7]}}, "outward": {"barrier_eV": {"rev-vdW-DF2": 0.1, "RPBE": 0.09, "BEEF-vdW": 0.12, "r²SCAN+rVV10": 0.1, "range": "0.03 eV, 29% of their mean size"}, "rev-vdW-DF2_zero_point_change_to_the_top_eV": -0.03, "rev-vdW-DF2_prefactor_at_300_°C_per_s": "9.5e+12", "log10_rate_constant_per_s": {"rev-vdW-DF2": [12.2, 12.4, 12.5], "RPBE": [12.3, 12.4, 12.6], "BEEF-vdW": [12.0, 12.2, 12.4], "r²SCAN+rVV10": [12.2, 12.4, 12.5], "range": [0.3, 0.2, 0.2]}}, "top_in_rev-vdW-DF2": {"depth_Å": -0.5, "height_over_the_clean_face's_outermost_atoms_Å": -0.31, "nearest_neighbours_Å": {"Ni": [1.6, 1.67], "Si": [1.96]}, "nearest_other_guest_Å": 2.05, "bader_charge_e": -0.21, "largest_move_of_a_film_atom_Å": 1.36, "strain_energy_of_the_film_without_its_guests_on_the_structures_mesh_eV": 1.21, "wavenumbers_cm-1": "978 1418", "it_and_its_neighbours_Å": "H 0.00 0.00 -0.31; Ni -0.58 1.46 -0.56; Ni 1.65 -0.20 -0.27; Si 0.26 -1.94 -0.27; H -2.49 -1.16 1.05; H 1.87 0.26 1.15; H -1.76 0.84 0.35; H 2.10 2.62 1.24; H 4.32 -0.10 1.52; H -2.83 3.57 1.21; H -0.17 -3.73 1.59"}, "minima_on_its_two_sides_in_rev-vdW-DF2": {"outer": {"is": "on the face", "depth_Å": -1.14, "eV_against_the_top_on_the_structures_mesh": -0.42}, "inner": {"is": "shallow", "depth_Å": 0.03, "eV_against_the_top_on_the_structures_mesh": -0.1}}}, "from the shallow state to the deep state": {"route": "PET-MAD's route has 9 saddles, of which DFT tried the highest 1. DFT tried the tops of 3 routes.", "inward": {"no_single_barrier_or_rate": "In rev-vdW-DF2 on the structures' mesh, the route passes a minimum 0.49 eV under this state, at a depth of -1.3 Å, from which it has to climb 1.24 eV. That minimum would hold the atom, and the top's height wouldn't give the time that this way takes.", "top_over_this_state_eV": {"rev-vdW-DF2": 0.74, "RPBE": 0.84, "BEEF-vdW": 0.91, "r²SCAN+rVV10": 0.86, "range": "0.17 eV, 20% of their mean size"}}, "outward": {"no_single_barrier_or_rate": "In rev-vdW-DF2 on the structures' mesh, the route passes a minimum 0.88 eV under this state, at a depth of -1.3 Å, from which it has to climb 0.64 eV. That minimum would hold the atom, and the top's height wouldn't give the time that this way takes.", "top_over_this_state_eV": {"rev-vdW-DF2": 0.35, "RPBE": 0.36, "BEEF-vdW": 0.37, "r²SCAN+rVV10": 0.39, "range": "0.04 eV, 11% of their mean size"}}, "top_in_rev-vdW-DF2": {"depth_Å": 2.04, "height_over_the_clean_face's_outermost_atoms_Å": -2.83, "nearest_neighbours_Å": {"Ni": [1.55, 1.55], "Si": [1.78]}, "nearest_other_guest_Å": 4.73, "bader_charge_e": -0.34, "largest_move_of_a_film_atom_Å": 0.5, "strain_energy_of_the_film_without_its_guests_on_the_structures_mesh_eV": 1.11, "wavenumbers_cm-1": "703 2009", "it_and_its_neighbours_Å": "H 0.00 0.00 -2.83; Ni -1.41 0.59 -3.06; Ni 1.17 -0.97 -2.55; Si 1.08 1.42 -2.77; H 3.63 2.14 1.25; H -1.45 3.08 1.23; H 4.59 4.00 0.38; H -1.42 -1.78 1.31; H 0.74 3.19 1.60; H 3.08 0.02 1.09; H -4.41 -0.63 1.54"}, "minima_on_its_two_sides_in_rev-vdW-DF2": {"outer": {"is": "shallow", "depth_Å": 0.83, "eV_against_the_top_on_the_structures_mesh": -0.54}, "inner": {"is": "deep", "depth_Å": 2.95, "eV_against_the_top_on_the_structures_mesh": -0.36}}}}, "doubts": ["Some of these results are doubtful; see the notes after them."], "notes_on_the_results": {"doubts": ["The state on the face isn't the lowest that was found. A structure with two guests bonded lies 0.07 eV lower, in rev-vdW-DF2 on the structures' mesh, and such structures weren't sought for themselves."]}, "run_times": ["rev-vdW-DF2 single points on a crystal at several volumes in VASP (8 atoms): 1,259 s on 16 vCPUs (AMD EPYC).", "RPBE single points on a crystal at several volumes in VASP (8 atoms): 200 s on 16 vCPUs (AMD EPYC).", "BEEF-vdW single points on a crystal at several volumes in VASP (8 atoms): 592 s on 16 vCPUs (AMD EPYC).", "r²SCAN+rVV10 single points on a crystal at several volumes in VASP (8 atoms): 719 s on 16 vCPUs (AMD EPYC).", "a search with the learned potential PET-MAD, 9 runs (76 to 84 atoms): 20 to 4,532 s each on 16 vCPUs (AMD EPYC, Intel Xeon).", "rev-vdW-DF2 relaxation of a slab in VASP, with the learned potential PET-MAD choosing the steps, 24 runs (76 to 84 atoms): 391 to 1,609 s each on 16 vCPUs (AMD EPYC, Intel Xeon).", "rev-vdW-DF2 single point on a slab in VASP, with Bader's charges by critic2, 9 runs (76 to 84 atoms): 766 to 1,015 s each on 16 vCPUs (AMD EPYC, Intel Xeon).", "RPBE, BEEF-vdW and r²SCAN+rVV10 single points on a slab in VASP, 6 runs (76 to 84 atoms): 2,819 to 6,619 s each on 16 vCPUs (AMD EPYC, Intel Xeon).", "rev-vdW-DF2 test for spin in VASP (76 atoms): 4,757 s on 16 vCPUs (AMD EPYC).", "rev-vdW-DF2 test for spin, force constants of a guest, and single point without it in VASP, 5 runs (84 atoms): 1,403 to 2,351 s each on 16 vCPUs (AMD EPYC, Intel Xeon).", "rev-vdW-DF2 search for a saddle in VASP, with the learned potential PET-MAD choosing the steps, 6 runs (84 atoms): 526 to 1,272 s each on 16 vCPUs (AMD EPYC, Intel Xeon).", "rev-vdW-DF2 relaxations from a saddle's two sides in VASP, with the learned potential PET-MAD choosing the steps, 2 runs (84 atoms): 2,437 to 2,915 s each on 16 vCPUs (AMD EPYC).", "rev-vdW-DF2 band between two minima in VASP, with the learned potential PET-MAD choosing the steps (84 atoms): 3,674 s on 32 vCPUs (AMD EPYC).", "rev-vdW-DF2 relaxation of a molecule, and its single points in four functionals, in VASP (2 atoms): 132 s on 16 vCPUs (AMD EPYC)."]}